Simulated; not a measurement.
{"step": "Ti(N(CH3)2)2(NH2)(Cp)* → Ti(N(CH3)2)(NH2)(Cp)* + N(CH3)2*", "abbreviations": {"Cp": "cyclopentadienyl, C5H5"}, "face": "TiN(100)", "about": "Part of a network of reactions for the thermal atomic layer deposition of TiN on itself. The slab was cut from the crystal at rev-vdW-DF2's lattice (a = 4.230 Å), and is 6.4 Å thick, with its lowest 50% of atoms held and N and Ti outermost. In rev-vdW-DF2 it had the lowest surface energy of 6 endings with the film's own formula, of 6 low-index faces that aren't polar, each in its smallest cell. In rev-vdW-DF2's tests of this slab with Cl, CO and an adatom, a finer k-mesh than the energies' moved an energy of adsorption by up to 0.03 eV (1.4%), a wider cell (where the site was the same) by 0.010 eV (0.5%), and more held layers by 0.12 eV (6.2%), where the percentages are of those energies' mean size. Its low work function can bring the program's warning of density in the vacuum, but 7.5 Å more vacuum moved the energies of NH₃, NH₂ and Br by under 0.001 eV (0.1% of their binding). Vibrations are taken on a rigid slab, so by the reduced mass the stretch of a bond to one of its N, other than H's, can be a quarter or more too low.", "method": "Plane-wave PAW DFT in our DFT code. rev-vdW-DF2 made the structures and vibrations, from starts that learned potentials proposed, and r²SCAN+rVV10, optB88-vdW and RPBE are single points on those structures. optB88-vdW is close kin to rev-vdW-DF2, so their agreement shows little, and RPBE has no dispersion, so it binds large fragments too weakly. A star marks what is adsorbed. Each fragment is alone in its cell on a clean face, where a film that grows is crowded and rough. Energies are electronic, with no zero-point energy unless they say so. The slab is Ti60N60, with its lowest 60 atoms held, in a cell of 1.34 nm² by 25 Å, with a dipole correction. Its k-mesh is 2×2 shifted for structures and 2×2 shifted for energies, which are extrapolated from a Gaussian smearing of 0.2 eV. Each energy had a search for lower electronic states. rev-vdW-DF2's also tested for a magnet, and the other methods have spin only where it found one. Wavenumbers are with the slab held still, so by the reduced mass the stretch of a bond to one of its atoms is too low, by up to about half where that atom is much the lighter. Reactants and products are each at their lowest found, and apart, from runs that aren't among those timed here. Atoms count as bonded within 1.22 times the sum of their covalent radii plus 0.1 Å, and hollows of different stacking aren't told apart.", "search": "The learned potential PET-MAD began 18 scans and 40 guesses with the bonds half made, and refined the lowest, which it also tried at 24 other places. Another learned potential climbed from 32 copies of the lowest tops. DFT tried 2 of the lowest paths, and a lower one may exist. Moves between sites and conformers are taken to be faster than the step. One calculator jumped between all these structures, which is the likely cause of any warning on its trajectory's energy.", "known_errors": ["Against 15 barriers of small molecules on Ru, Rh, Ir and NiAl, derived from measurements (three are those of functionals that match molecular beams, one of them RPBE), the mean absolute error was 0.41 eV (46% of the mean size) in rev-vdW-DF2, 0.50 (55%) in r²SCAN+rVV10, 0.35 (39%) in optB88-vdW and 0.16 (18%) in RPBE. On average rev-vdW-DF2 put the 7 from the gas 0.56 eV (77%) too low, the 5 splittings on the surface 0.29 eV (31%) too low and the 3 recombinations 0.28 eV (22%) too high. In rev-vdW-DF2, 29 differences between them of over 0.2 eV (0.87 on average) were 58% off, and 86% had the right sign. So rev-vdW-DF2 missed our pass mark (0.2 eV and 25%, with differences under 50% off and 85% right in sign). RPBE met it. Trends between faces are barely tested. No measured case had a halogen, a precursor or a large ligand, or was on Mo or a silicide.", "In all 26 whole reactions that were checked against tabulated enthalpies (of metal halides, carbonyls and RuO₄), all four methods put the way from the gaseous precursor to the film too far uphill, by a mean 1.6 to 1.9 eV a molecule (47% to 57% of the mean size). Their spread doesn't show this error, and how it's shared among the steps is unknown.", "A random 162 steps were searched again on PET-MAD alone, about three times as hard and from another seed. In rev-vdW-DF2 its top was over 0.1 eV lower (about 14% of a typical barrier) in 24, and that much higher in 11. Only 10 of the lower ones were converged saddles that lead to the products, and those were at most 0.5 eV lower.", "As a test of the program alone, VASP made r²SCAN+rVV10 single points on the same structures for 1099 steps of smaller fragments without spin. Its barriers differed from our DFT code's by a mean 0.004 eV (0.6% of their mean size), and by at most 0.03."], "outcome": "The top is a saddle that was converged on DFT's forces, with a negative curvature along its mode. DFT relaxations from its two sides gave the structures before and after it. Those could stop at 0.05 eV/Å, so either may be a shelf and no true minimum.", "top_above_the_reactants_eV": {"rev-vdW-DF2": 0.4, "r²SCAN+rVV10": 0.43, "optB88-vdW": 0.4, "RPBE": 0.38, "range": "0.05 eV, 12% of their mean size (0.03 eV without RPBE)"}, "reaction_energy_eV": {"rev-vdW-DF2": -0.59, "r²SCAN+rVV10": -0.56, "optB88-vdW": -0.55, "RPBE": -1.01, "range": "0.46 eV, 68% of their mean size (0.04 eV without RPBE)", "signs": "agree"}, "rates": {"about": "By transition-state theory, at kT/h over the highest in free energy of the top and the two sides, with no tunnelling, diffusion or count of equivalent paths. Where two fragments meet, a constant is per site, and is to be multiplied by both coverages. The adsorbate's atoms vibrate harmonically on a rigid slab, with imaginary modes and those under 50 cm⁻¹ raised to that, which understates the entropy of what is loosely bound.", "°C": [200, 300, 400], "forward": {"rev-vdW-DF2_zero_point_change_to_the_top_eV": 0.01, "rev-vdW-DF2_prefactor_over_the_top_at_300_°C_per_s": "4.9e+12", "log10_rate_constant_per_s": {"rev-vdW-DF2": [8.2, 9.0, 9.6], "r²SCAN+rVV10": [8.0, 8.8, 9.4], "optB88-vdW": [8.2, 9.0, 9.6], "RPBE": [8.5, 9.2, 9.7], "range": [0.5, 0.4, 0.3], "range_without_RPBE": [0.2, 0.2, 0.2]}}, "backward": {"rev-vdW-DF2_zero_point_change_to_the_top_eV": 0.04, "rev-vdW-DF2_prefactor_over_the_top_at_300_°C_per_s": "1.8e+11", "log10_rate_constant_per_s": {"rev-vdW-DF2": [0.3, 2.1, 3.5], "r²SCAN+rVV10": [0.3, 2.2, 3.5], "optB88-vdW": [0.7, 2.5, 3.7], "RPBE": [-3.9, -1.3, 0.5], "range": [4.6, 3.8, 3.2], "range_without_RPBE": [0.4, 0.4, 0.2]}}}, "in_rev-vdW-DF2": {"apart": {"Ti(N(CH3)2)2(NH2)(Cp)*": "Ti to 1 N and 4 Ti; N to 1 Ti (×3)", "Ti(N(CH3)2)(NH2)(Cp)*": "Ti to 1 N and 4 Ti; N to 1 Ti (×2)", "N(CH3)2*": "N to 1 Ti"}, "along_the_path": {"before": {"eV_against_the_top_on_the_structures_mesh": -0.4, "parting_Ti1–N6_Å": 2.28, "bonded": "Ti to 1 N and 4 Ti; N to 1 Ti (×3)"}, "top": {"eV_against_the_top_on_the_structures_mesh": 0.0, "parting_Ti1–N6_Å": 2.87, "bonded": "Ti to 1 N and 4 Ti; N to 1 Ti (×3)"}, "after": {"eV_against_the_top_on_the_structures_mesh": -0.09, "parting_Ti1–N6_Å": 3.22, "bonded": "Ti to 1 N and 4 Ti; N to 1 Ti (×3)"}}, "at_the_top": {"bonds_to_the_slab_Å": {"Ti1–N(s)": [2.03], "Ti1–Ti(s)": [2.88, 3.06, 3.08, 3.22], "N6–Ti(s)": [2.09], "N15–Ti(s)": [2.21], "N30–Ti(s)": [2.2]}, "own_bonds_Å": {"C2–N6": 1.46, "N6–C7": 1.45, "Ti1–N15": 2.14, "C11–N15": 1.47, "N15–C16": 1.47, "Ti1–C20": 2.36, "C20–C22": 1.43, "C22–C24": 1.4, "C24–C26": 1.41, "Ti1–C28": 2.34, "C20–C28": 1.44, "C26–C28": 1.41, "Ti1–N30": 2.07}, "bader_charge_e": -0.63, "bader_charges_e": {"Ti1": 1.7, "C2": 0.31, "N6": -1.08, "C7": 0.32, "C11": 0.3, "N15": -1.15, "C16": 0.31, "C20": -0.25, "C22": -0.12, "C24": -0.05, "C26": -0.1, "C28": -0.19, "N30": -1.25}, "work_function_eV": {"clean": 3.18, "with_it": 3.18}, "d_band_centre_of_the_bonded_atoms_when_clean_eV": 0.79, "largest_move_of_a_slab_atom_Å": 0.23, "wavenumbers_cm-1": "71i 55 73 88 92 108 123 145 160 174 176 216 229 244 262 271 273 287 294 317 329 332 366 372 401 443 455 475 490 513 533 588 594 608 648 700 711 756 813 824 829 891 909 914 993 1011 1012 1025 1049 1051 1055 1065 1083 1095 1100 1105 1127 1179 1192 1245 1345 1346 1356 1362 1383 1387 1415 1420 1421 1432 1437 1438 1442 1453 1460 1466 1514 2694 2796 2806 2832 2841 2875 2884 2922 2961 3015 3029 3042 3100 3116 3147 3159 3178 3390 3460", "structure_Å": "Ti1 0.00 0.00 2.15; C2 -2.59 -2.81 2.63; H3 -2.93 -3.84 2.40; H4 -2.66 -2.70 3.74; H5 -3.32 -2.10 2.20; N6 -1.25 -2.59 2.12; C7 -0.45 -3.66 2.68; H8 0.58 -3.66 2.32; H9 -0.88 -4.67 2.40; H10 -0.45 -3.66 3.79; C11 0.84 3.04 2.63; H12 -0.20 3.24 2.33; H13 1.51 3.82 2.20; H14 0.91 3.14 3.73; N15 1.29 1.71 2.19; C16 2.64 1.58 2.73; H17 3.25 2.47 2.46; H18 2.63 1.54 3.84; H19 3.17 0.70 2.34; C20 -2.15 0.19 3.11; H21 -2.90 -0.31 2.50; C22 -2.08 1.61 3.28; H23 -2.66 2.33 2.72; C24 -1.19 1.88 4.34; H25 -0.94 2.86 4.72; C26 -0.65 0.65 4.79; H27 0.08 0.53 5.59; C28 -1.27 -0.40 4.08; H29 -1.16 -1.45 4.30; N30 1.63 -1.28 2.25; H31 2.46 -0.93 2.74; H32 1.42 -2.18 2.68; Ti(s) -1.92 0.83 -0.09; Ti(s) 1.08 1.57 -0.01; Ti(s) -1.16 -2.17 0.07; Ti(s) 1.78 -1.38 0.06; N(s) -0.07 -0.26 0.14"}}, "notes": ["Whatever has over nine atoms other than H is in a wider cell than the rest. Each energy is taken against its own cell's clean slab."], "run_times": ["a search for a fragment's poses with the learned potential PET-MAD (152 atoms): 1,350 s on 16 vCPUs (Intel Xeon).", "a search for a step's saddles with the learned potential PET-MAD (152 atoms): 4,313 s on 16 vCPUs (Intel Xeon).", "rev-vdW-DF2 search for a saddle and its ends in our DFT code, with the learned potential PET-MAD choosing the steps (152 atoms): 2,148 s on 16 vCPUs (Intel Xeon).", "rev-vdW-DF2 relaxation of a slab in our DFT code (120 atoms): 53 s on 16 vCPUs (AMD EPYC).", "rev-vdW-DF2 single point on a slab in our DFT code, with a search for lower electronic states, 3 runs (120 to 152 atoms): 85 to 949 s each on 16 vCPUs (AMD EPYC, Intel Xeon).", "r²SCAN+rVV10 single point on a slab in our DFT code, with a search for lower electronic states, 2 runs (120 to 152 atoms): 233 to 297 s each on 16 vCPUs (AMD EPYC, Intel Xeon).", "optB88-vdW single point on a slab in our DFT code, with a search for lower electronic states, 2 runs (120 to 152 atoms): 63 to 144 s each on 16 vCPUs (AMD EPYC, Intel Xeon).", "RPBE single point on a slab in our DFT code, with a search for lower electronic states, 2 runs (120 to 152 atoms): 44 to 45 s each on 16 vCPUs (AMD EPYC, Intel Xeon).", "searches for saddles and their ends with a learned potential, and not DFT (152 atoms): 27 s on one shared H100.", "rev-vdW-DF2 force constants of an adsorbate by finite differences in our DFT code, 6 runs (152 atoms): 798 to 2,502 s each on 16 vCPUs (AMD EPYC, Intel Xeon)."]}